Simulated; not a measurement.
{"formula": "Ti6SnBi2", "space_group": "P-62m", "property": "electric field gradients and quadrupole couplings", "method": {"name": "r²SCAN", "program": "dft", "known_error": "In our tests on 74 crystals, 83 quadrupole couplings of various elements lay typically 10% from the measured ones, and within 25% four times in five, though small ones can be far off."}, "notes": ["The gradients are for atoms at rest. Vzz is the tensor's principal value of largest size. A coupling is the size of eQVzz/h, for the isotope's tabulated quadrupole moment Q (Stone, IAEA, INDC(NDS)-0833, 2021, and for Bi arXiv:2503.19488). A site's number counts its element's sites in the structure's order. The gradients are calculated with harder PAW data than usual, which can change the gradients at elements other than Bi by about a tenth.", "Spin–orbit coupling is left out, which can move the gradients at and beside Sn and Bi. In our tests it moved some heavy elements' by next to nothing, and Bi's in Bi₂Se₃ by over half."], "caution": "Some of these results are doubtful; see the notes after them.", "values": {"sites": {"Ti1": {"Vzz_1e21_V_per_m2": -4.11, "asymmetry": 0.63, "isotope": "49Ti", "quadrupole_coupling_size_MHz": 24.5, "highest_NQR_line_MHz": 5.04}, "Ti2": {"Vzz_1e21_V_per_m2": 0.81, "asymmetry": 0.46, "isotope": "49Ti", "quadrupole_coupling_size_MHz": 4.83, "highest_NQR_line_MHz": 1.01}, "Sn": {"Vzz_1e21_V_per_m2": -10.2, "asymmetry": 0.0}, "Bi": {"Vzz_1e21_V_per_m2": 14.5, "asymmetry": 0.0, "Vzz_axis": "along c", "isotope": "209Bi", "quadrupole_coupling_size_MHz": 148, "highest_NQR_line_MHz": 24.7}}}, "structure": {"cell": {"a": 7.278, "c": 3.89}, "sites": [["Ti", "3f", 0.397, 0, 0], ["Ti", "3g", 0.7521, 0, 0.5], ["Sn", "1a", 0, 0, 0], ["Bi", "2d", "1/3", "2/3", 0.5]], "relaxed_in": "r²SCAN", "starting_structure": "a calculated one from the Alexandria database"}, "ground_state": {"method": "r²SCAN", "program": "dft", "energy_above_hull_meV_per_atom": 99, "magnetic_order": "none"}, "notes_on_the_results": {"notes": ["By Löwdin's projections, Bi's p orbital along the axis of Vzz holds 1.28 electrons, and the two across it 1.32 each on average. These counts move charge from anions to cations, so they compare only between sites with like neighbours, and to about 0.03 electron. In our tests an imbalance of under 0.2 electron followed the gradient poorly.", "At Ti1, Ti2 and Sn, a coarser mesh of k-points may change the gradient by up to a quarter, or by 0.04 × 10²¹ V/m² where it is small."]}, "run_times": {"this_property": ["r²SCAN single point with electric field gradients (9 atoms, 2,541 k-points, 800 eV cutoff): 70 s on 16 vCPUs (Intel Xeon).", "r²SCAN single point with electric field gradients (9 atoms, 1,296 k-points, 800 eV cutoff): 2.3 min on 4 vCPUs (Intel Xeon).", "r²SCAN single point (9 atoms, 637 k-points): 47 s on 4 vCPUs (Intel Xeon).", "Together these used 31 vCPU-minutes."]}}